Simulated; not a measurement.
{"formula": "Ti3CoIr2", "space_group": "Cmmm", "property": "plasma frequency and Fermi velocity", "method": {"name": "r²SCAN", "program": "The DFT code and BoltzTraP2 26.3.1", "known_error": "In our tests on 28 metals, its plasma frequencies missed the measured ones by 13% in the median and were mostly too high, most of all in the magnets Fe and FeSn, at 1.7 and 2.6 times the measured."}, "notes": ["BoltzTraP2 interpolated the bands from 4978 irreducible k-points. The sums over the Fermi surface are at 300 K, without spin–orbit coupling. The plasma frequency is Drude's, unscreened. All electrons are taken to have one mean free path λ, which isn't calculated. Correlations that make electrons heavier are left out.", "These are the figures of the magnetic order that is given, and can change much with that order.", "The remaining notes are on the crystal's structure and ground state.", "r²SCAN puts the magnetic metals Cr, Fe and Co too low in energy beside many of their compounds, so one that has been made can seem unstable, most of all where that element is among its competing phases.", "r²SCAN can give a metal moments that are too large, or that the real one lacks, and can choose the wrong order."], "structure": {"cell": {"a": 4.252, "b": 12.774, "c": 6.364}, "sites": [["Ti", "4k", 0, 0, 0.2434], ["Ti", "8n", 0, 0.331, 0.2392], ["Co", "4i", 0, 0.1667, 0], ["Ir", "2b", 0.5, 0, 0], ["Ir", "2c", 0.5, 0, 0.5], ["Ir", "4j", 0, 0.1661, 0.5]], "relaxed_in": "r²SCAN", "starting_structure": "a calculated one from the Alexandria database"}, "values": {"plasma_frequency_eV": 3.05, "rms_fermi_velocity_1e5_m_per_s": 3.46, "resistivity_times_mean_free_path_1e-16_ohm_m2": 19.9, "lowest_plasma_frequency_eV": 2.74, "highest_plasma_frequency_eV": 3.59, "resistivity_times_mean_free_path_along_best_axis_1e-16_ohm_m2": 14.9, "resistivity_times_mean_free_path_along_worst_axis_1e-16_ohm_m2": 24.7}, "ground_state": {"method": "r²SCAN", "program": "dft", "energy_above_hull_meV_per_atom": 19, "magnetic_order": "antiferromagnetic"}, "notes_on_the_results": {"notes": ["The plasma frequency is 3.59 eV along c, 2.76 along a and 2.74 along b, with a root mean square of 3.05. On their own k-mesh, these sums have 0.43 states per eV and atom at the Fermi level.", "The resistivity times λ is 14.9 × 10⁻¹⁶ Ω m² along c, 23.3 along a and 24.7 along b, with a harmonic mean of 19.9."]}, "run_times": {"this_property": ["r²SCAN single point with band energies, 40 runs (24 atoms, 288 k-points, spin-polarised): from 77 s (bands at 44 k-points) to 7.7 min (bands at 276 k-points) on 16 vCPUs, summing to 2.1 h.", "BoltzTraP2, band interpolation and Boltzmann transport, 5 runs (24 atoms): from 4 s (30 bands, 44 irreducible k-points) to 23 s (32 bands, 1,701 irreducible k-points) on 4 vCPUs (AMD EPYC), summing to 44 s.", "BoltzTraP2, band interpolation and Boltzmann transport (24 atoms, 32 bands, 4,978 irreducible k-points): 85 s on 32 vCPUs (AMD EPYC).", "Together these used 35 vCPU-hours."]}}